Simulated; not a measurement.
{"formula": "InSnSbSe", "space_group": "R3m", "property": "electric field gradients and quadrupole couplings", "method": {"name": "r²SCAN+rVV10", "program": "dft", "known_error": "In our tests on 74 crystals, 83 quadrupole couplings of various elements lay typically 10% from the measured ones, and within 25% four times in five, though small ones can be far off."}, "notes": ["The gradients are for atoms at rest. Vzz is the tensor's principal value of largest size. A coupling is the size of eQVzz/h, for the isotope's tabulated quadrupole moment Q (Stone, IAEA, INDC(NDS)-0833, 2021).", "Spin–orbit coupling is left out, which can move the gradients at and beside In, Sn and Sb. In our tests it moved some heavy elements' by next to nothing, and Bi's in Bi₂Se₃ by over half."], "caution": "Some of these results are doubtful; see the notes after them.", "values": {"sites": {"In": {"Vzz_1e21_V_per_m2": 3.84, "asymmetry": 0.0, "isotope": "115In", "quadrupole_coupling_size_MHz": 71.6, "highest_NQR_line_MHz": 11.9}, "Sn": {"Vzz_1e21_V_per_m2": -18.7, "asymmetry": 0.0}, "Sb": {"Vzz_1e21_V_per_m2": -10.8, "asymmetry": 0.0, "Vzz_axis": "along c (towards a neighbouring Sn)", "isotope": "121Sb", "quadrupole_coupling_size_MHz": 142, "highest_NQR_line_MHz": 42.5}, "Se": {"Vzz_1e21_V_per_m2": -2.29, "asymmetry": 0.0}}}, "structure": {"cell": {"a": 4.888, "c": 18.296}, "sites": [["In", "3a", 0, 0, 0], ["Sn", "3a", 0, 0, 0.4709], ["Sb", "3a", 0, 0, 0.63], ["Se", "3a", 0, 0, 0.1468]], "relaxed_in": "r²SCAN+rVV10", "starting_structure": "a calculated one from the Alexandria database"}, "ground_state": {"method": "r²SCAN+rVV10", "program": "dft", "energy_above_hull_meV_per_atom": 110, "magnetic_order": "none"}, "notes_on_the_results": {"notes": ["By Löwdin's projections, Sb's p orbital along the axis of Vzz holds 1.18 electrons, and the two across it 1.13 each on average. These counts move charge from anions to cations, so they compare only between sites with like neighbours, and to about 0.03 electron. In our tests an imbalance of under 0.2 electron followed the gradient poorly.", "At In, Sn and Se, a coarser mesh of k-points may change the gradient by up to a quarter, or by 0.04 × 10²¹ V/m² where it is small.", "The remaining notes are on the crystal's structure and ground state.", "Spin–orbit coupling takes the ground state's density of states at the Fermi level from 0.06 to 0.03 per eV per atom."]}, "run_times": {"this_property": ["r²SCAN+rVV10 single point with electric field gradients, 2 runs (4 atoms): 16 s (4,000 k-points) and 29 s (8,640 k-points) on 16 vCPUs (AMD EPYC).", "r²SCAN+rVV10 single point (4 atoms, 1,936 k-points): 37 s on 4 vCPUs (AMD EPYC).", "Together these used 14 vCPU-minutes."]}}